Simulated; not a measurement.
{"formula": "RaPu(PO4)2", "space_group": "C2/c", "property": "magnetic ground state among collinear orders", "method": {"name": "r²SCAN+U (U = 1 eV on Pu)", "program": "dft", "known_error": "Our tests don't give its error for the magnetic order of a compound of Np or Pu, and it can choose the wrong order, or give one to a crystal that really has none."}, "notes": ["The moments are spins alone, and a site's is that within a sphere whose radius is about 0.4 of its atom's shortest bond.", "The values with spin–orbit coupling rest on a further run, with no atom moved and the spins started along c. All the others leave it out. A small change in an actinide's spin doesn't show that the coupling matters little.", "Nearly all the compounds of Ra from which the hull is built are copies of like elements' compounds, so a missing competing phase is likelier than usual.", "The moments on plutonium are the spins alone, without the orbital moment, which opposes the spin and is usually as large or larger. The real moments on plutonium, and their order, may be quite different, or they may vanish."], "caution": "Some of these results are doubtful; see the notes after them.", "structure": {"cell": {"a": 13.084, "b": 5.363, "c": 9.407, "beta": 102.61}, "sites": [["Ra", "4c", 0.25, 0.25, 0], ["Pu", "4e", 0, 0.1784, 0.25], ["P", "8f", 0.088, 0.2614, 0.6126], ["O", "8f", 0.0273, 0.1832, 0.9074], ["O", "8f", 0.1083, 0.4824, 0.1861], ["O", "8f", 0.1211, 0.2761, 0.465], ["O", "8f", 0.1488, 0.0503, 0.7074]], "relaxed_in": "r²SCAN+U (U = 1 eV on Pu)", "starting_structure": "a guess, made by putting other elements into another crystal's structure, with its cell estimated from like compounds, by learned potentials and a fit to DFT's volumes"}, "values": {"magnetic_order": "ferromagnetic", "kind_of_order_is_decided_in_this_method": false, "net_moment_μB_per_formula_unit": 4.0, "magnetisation_T": 0.29, "site_moments_μB": {"Pu": 3.66}, "with_spin_orbit": {"sizes_of_spin_moments_μB": {"Pu": 3.5}, "net_spin_moment_μB_per_formula_unit": 3.86}, "without_it_on_the_same_k_points": {"sizes_of_spin_moments_μB": {"Pu": 3.66}, "net_spin_moment_μB_per_formula_unit": 4.0}, "list_of_orders": [{"order": "parallel spins", "energy_meV_per_magnetic_atom": 0}, {"order": "spins opposed in none of the Pu–Pu pairs at 5.08 Å and all at 7.07 Å", "energy_meV_per_magnetic_atom": 0.0}, {"order": "spins opposed in half of the Pu–Pu pairs at 5.08 Å and none at 7.07 Å", "energy_meV_per_magnetic_atom": 0.1}, {"order": "spins opposed in half of the Pu–Pu pairs at 5.08 Å and all at 7.07 Å", "energy_meV_per_magnetic_atom": 0.1}, {"order": "spins opposed in all of the Pu–Pu pairs at 5.08 Å and none at 7.07 Å", "energy_meV_per_magnetic_atom": 0.2}]}, "ground_state": {"method": "r²SCAN+U", "program": "dft", "energy_above_hull_meV_per_atom": 0}, "notes_on_the_results": {"notes": ["By their coarse meshes of k-points, the list's energies can be several meV off.", "The lowest orders that were compared lie within 1 meV per magnetic atom of each other, so in this method the crystal would order only below about 10 K, if at all, unless other pairs of spins couple more strongly.", "The magnetic order is undecided, since the lowest states are too close to rank with confidence. One of them has opposed spins and no net moment, and the values are for another.", "This is the lowest state found from ten collinear starts. The list's distances and energies, per Pu, are from rougher runs with fewer k-points, on the structure relaxed from parallel spins. The gap depends on the order: in r²SCAN+U and on the same k-points, another state, with opposed spins and no net moment, has a gap that is 0.10 eV wider. The list leaves out further states, from +0.2 up.", "The electrons with a U may settle in several states, and this is the lowest that a search found in this cell."]}}